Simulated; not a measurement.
{"material": "Au3Zn", "space_group": "Cmce (64)", "method": "Plane-wave PAW DFT in our DFT code, on a perfect, fully ordered crystal, which may really be disordered, or stable only at another pressure or temperature. The main method, r²SCAN, relaxed it at 0 K within its space group, and searched its primitive cell for a lower electronic or magnetic state. Its Fermi surface is in r²SCAN, PBEsol, LAK (the meta-GGA of Lebeda, Aschebrock and Kümmel), HSE06 and r²SCAN with spin–orbit coupling, all from that structure and any moments, with no further search. Spin–orbit coupling is left out unless it's named. The interpolated bands were cut into sheets at a row of energies, for a thermal mean at 295 K, and Chambers's formula was summed over the electrons' semiclassical orbits on them, without magnetic breakdown. Except in any section on phonons, the scattering isn't calculated. Every state is assumed to have either the same mean free path λ or the same relaxation time, whose size then cancels from the weak-field Hall coefficient. In r²SCAN, PBEsol, LAK, HSE06 and r²SCAN with spin–orbit coupling the sheets are the program's coarser ones, since the run with the usual ones failed. The Hall tensors for assumed scattering in r²SCAN, PBEsol, LAK, HSE06 and r²SCAN with spin–orbit coupling, at 295 K, and any bands' parts of them, come instead from further runs, in which our own code summed the weak-field limit of Chambers's formula over the sheets' triangles, with no orbits. Those sheets were cut at the usual accuracy, though in r²SCAN, PBEsol, HSE06 and r²SCAN with spin–orbit coupling without the program's optional refinement.", "definitions": "The Hall tensor R is that of E = (R B) × J, and is negative for electrons. Its mean is a third of its trace. The Hall density is 1/|eR|, from that mean, and counts the carriers only for a single round pocket. ρλ is the resistivity times an equal path, and its mean is that of the mean conductivity. The Hall mobility is the size of the mean R over the mean resistivity, so in an anisotropic metal it mixes directions. It's left out where the anisotropy is extreme, or puts it above the mobility for every choice of axes. The ballistic conductance is per area of the named plane. x lies along a, y in the plane of a and b, and z at right angles to both.", "tests": "Our tests, as shares of a Hall tensor's largest component (or of 0.5e-10 m³/C, if that is more), for assumed scattering: in the main method, finer meshes and sheets moved about 4,000 metals' tensors at 0 K by a median 0.3%, about one in 100 by over 10%, and the worst by 56%. Our own sum over the triangles stands in for the orbits where the usual sheets failed, where ρλ differs over tenfold between directions, or where the tensors at 0 and 295 K lie very far apart. In PBEsol, VASP with BoltzTraP2 repeated 131 cells of up to 8 atoms within a median 2.5% for equal paths and 5% for equal times, though a tenth were over about 20% off, and the worst 73%. The finer settings moved the mean transverse magnetoresistance at 100 T nm by a median 0.3% of itself and up to 20%, where it's over 0.001%. HSE06's k-mesh is twice as coarse as the others', and neither it nor the phonons' meshes were tested.", "lab_check": "Our Hall coefficients missed their lab check, which was fixed beforehand for equal paths. In 15 nonmagnetic compounds at room temperature, two of them silicides and none an aluminide, the main method's differed from the measured ones by a median 59%, with one sign wrong, and 5 of 14 elements' signs were wrong too. For equal times the compounds' differed by 57%, with no sign wrong. With the phonons' own scattering they differed by 39%, with no sign wrong, in the 14 that gave a value. Most of the measurements are of films or were read off figures, and three doubtful ones were left out. Other studies of three of our worst misses, which we looked for only afterwards, differ from those used by up to tenfold and lie nearer to ours, so these figures may overstate our errors up to twofold.", "doubts": ["Some of these results are doubtful; see the notes after them."], "with_the_phonons'_scattering": "Its phonons weren't calculated, so its stability is unchecked too.", "Hall_coefficient_at_295_K_for_assumed_scattering_1e-10_m3_C": {"r²SCAN": {"equal_mean_free_paths": {"field along a": 1.36, "field along b": 3.83, "field along c": 4.71, "mean": 3.3}, "equal_relaxation_times": {"field along a": 0.779, "field along b": 5.01, "field along c": 3.29, "mean": 3.03}}, "PBEsol": {"equal_mean_free_paths": {"field along a": 1.63, "field along b": 4.91, "field along c": 6.98, "mean": 4.5}, "equal_relaxation_times": {"field along a": 0.814, "field along b": 5.33, "field along c": 4.36, "mean": 3.5}}, "LAK": {"equal_mean_free_paths": {"field along a": 0.612, "field along b": 2.69, "field along c": 2.17, "mean": 1.83}, "equal_relaxation_times": {"field along a": 0.453, "field along b": 4.36, "field along c": 2.19, "mean": 2.33}}, "HSE06": {"equal_mean_free_paths": {"field along a": 1.05, "field along b": 5.54, "field along c": 7.42, "mean": 4.67}, "equal_relaxation_times": {"field along a": 0.182, "field along b": 4.9, "field along c": 3.83, "mean": 2.97}}, "r²SCAN with spin–orbit coupling": {"equal_mean_free_paths": {"field along a": 1.28, "field along b": 5.93, "field along c": 6.79, "mean": 4.67}, "equal_relaxation_times": {"field along a": 0.318, "field along b": 6.2, "field along c": 5.05, "mean": 3.86}}}, "its_mean_for_equal_paths": {"sign": "All 5 methods with a value have it positive, though they share that assumption.", "range_across_methods_1e-10_m3_C": 2.84, "as_percent_of_their_mean_size": 75.0}, "from_that_mean": {"r²SCAN": {"sign": "as of holes", "Hall_density_1e22_per_cm3": 1.89, "Hall_density_per_atom": 0.315, "Hall_mobility_for_each_nm_of_path_cm2_V_s": 1.79}, "PBEsol": {"sign": "as of holes", "Hall_density_1e22_per_cm3": 1.39, "Hall_density_per_atom": 0.23, "Hall_mobility_for_each_nm_of_path_cm2_V_s": 2.28}, "LAK": {"sign": "as of holes", "Hall_density_1e22_per_cm3": 3.42, "Hall_density_per_atom": 0.568, "Hall_mobility_for_each_nm_of_path_cm2_V_s": 1.1}, "HSE06": {"sign": "as of holes", "Hall_density_1e22_per_cm3": 1.34, "Hall_density_per_atom": 0.222, "Hall_mobility_for_each_nm_of_path_cm2_V_s": 2.28}, "r²SCAN with spin–orbit coupling": {"sign": "as of holes", "Hall_density_1e22_per_cm3": 1.34, "Hall_density_per_atom": 0.222, "Hall_mobility_for_each_nm_of_path_cm2_V_s": 2.29}}, "by_band_in_r²SCAN_for_equal_paths": {"about": "The bands near the Fermi level, upwards in energy, but for those with next to no part. Two that a screw axis sticks together on a face of the zone count as one.", "bands": [{"percent_of_the_conductivity": 0.9, "part_of_the_mean_Hall_coefficient_1e-10_m3_C": 0.501}, {"percent_of_the_conductivity": 57.4, "part_of_the_mean_Hall_coefficient_1e-10_m3_C": 8.24}, {"percent_of_the_conductivity": 41.6, "part_of_the_mean_Hall_coefficient_1e-10_m3_C": -5.44}]}, "magnetoresistance": {"about": "The rise of the resistivity in a field, in % and to no finer than 0.001, for equal paths. It depends only on the field times the path. A mean is over fields and currents along x, y and z. These values have no lab check.", "transverse_mean": {"r²SCAN": {"100 T nm": 6.5, "1000 T nm": 120.0}, "PBEsol": {"100 T nm": 6.0, "1000 T nm": 110.0}, "LAK": {"100 T nm": 7.0, "1000 T nm": 120.0}, "HSE06": {"100 T nm": 5.8, "1000 T nm": 110.0}, "r²SCAN with spin–orbit coupling": {"100 T nm": 5.6, "1000 T nm": 100.0}}, "longitudinal_mean": {"r²SCAN": {"100 T nm": 3.3, "1000 T nm": 43.0}, "PBEsol": {"100 T nm": 2.9, "1000 T nm": 41.0}, "LAK": {"100 T nm": 3.6, "1000 T nm": 47.0}, "HSE06": {"100 T nm": 2.7, "1000 T nm": 40.0}, "r²SCAN with spin–orbit coupling": {"100 T nm": 2.7, "1000 T nm": 38.0}}, "in_r²SCAN_at_100_T_nm": {"field along x": {"current along x": 4.1, "current along y": 5.6, "current along z": 6.1}, "field along y": {"current along x": 7.8, "current along y": 2.7, "current along z": 5.7}, "field along z": {"current along x": 7.9, "current along y": 6.0, "current along z": 3.0}}}, "Fermi_surface": {"r²SCAN": {"rho_lambda_1e-16_ohm_m2": {"along a": 20.9, "along b": 17.1, "along c": 17.8, "mean": 18.5}, "mean_speed_1e5_m_s": 9.71, "ballistic_conductance_1e15_S_m2": {"(001)": 0.404, "(100)": 0.348, "(010)": 0.416, "(110)": 0.416, "(101)": 0.403, "(011)": 0.422, "(111)": 0.42}}, "PBEsol": {"rho_lambda_1e-16_ohm_m2": {"along a": 23.3, "along b": 17.9, "along c": 18.9, "mean": 19.8}, "mean_speed_1e5_m_s": 8.97, "ballistic_conductance_1e15_S_m2": {"(001)": 0.379, "(100)": 0.317, "(010)": 0.393, "(110)": 0.392, "(101)": 0.378, "(011)": 0.399, "(111)": 0.396}}, "LAK": {"rho_lambda_1e-16_ohm_m2": {"along a": 17.7, "along b": 15.9, "along c": 16.5, "mean": 16.7}, "mean_speed_1e5_m_s": 10.1, "ballistic_conductance_1e15_S_m2": {"(001)": 0.442, "(100)": 0.404, "(010)": 0.454, "(110)": 0.454, "(101)": 0.442, "(011)": 0.458, "(111)": 0.457}}, "HSE06": {"rho_lambda_1e-16_ohm_m2": {"along a": 23.4, "along b": 19.0, "along c": 19.7, "mean": 20.5}, "mean_speed_1e5_m_s": 10.9, "ballistic_conductance_1e15_S_m2": {"(001)": 0.362, "(100)": 0.308, "(010)": 0.372, "(110)": 0.372, "(101)": 0.362, "(011)": 0.381, "(111)": 0.378}}, "r²SCAN with spin–orbit coupling": {"rho_lambda_1e-16_ohm_m2": {"along a": 24.3, "along b": 18.3, "along c": 19.4, "mean": 20.4}, "mean_speed_1e5_m_s": 8.86, "ballistic_conductance_1e15_S_m2": {"(001)": 0.37, "(100)": 0.307, "(010)": 0.386, "(110)": 0.384, "(101)": 0.368, "(011)": 0.388, "(111)": 0.385}}}, "at_0_K": {"Hall_coefficient_1e-10_m3_C": {"r²SCAN": {"equal_mean_free_paths": {"field along a": 1.07, "field along b": 3.27, "field along c": 4.33, "mean": 2.89}, "equal_relaxation_times": {"field along a": 0.715, "field along b": 5.2, "field along c": 3.2, "mean": 3.04}}}, "largest_change_of_a_component_with_finer_meshes_and_sheets_in_r²SCAN": {"equal_mean_free_paths": {"1e-10_m3_C": 0.009, "percent_of_the_largest_component": 0.2}, "equal_relaxation_times": {"1e-10_m3_C": 0.018, "percent_of_the_largest_component": 0.4}}}, "copper_calculated_likewise": {"Hall_coefficient_at_295_K_1e-10_m3_C": {"with_the_phonons'_scattering": {"r²SCAN": -0.399, "PBEsol": -0.389, "RPBE": -0.477}, "equal_mean_free_paths": {"r²SCAN": -0.357, "PBEsol": -0.358, "LAK": -0.35, "HSE06": -0.375}, "equal_relaxation_times": {"r²SCAN": -0.452, "PBEsol": -0.453, "LAK": -0.444, "HSE06": -0.472}}, "transverse_magnetoresistance_at_100_T_nm_percent": {"r²SCAN": 0.027, "PBEsol": 0.027, "LAK": 0.027, "HSE06": 0.028}}, "structure_in_r²SCAN": {"conventional_cell": {"lengths_A": [16.6527, 5.6601, 5.6445], "angles_deg": [90.0, 90.0, 90.0]}, "primitive_vectors_A": [[8.3264, -2.83, 0.0], [8.3264, 2.83, 0.0], [0.0, 0.0, 5.6445]], "fractional_sites": [["Au", 0.119, 0.119, 0.0], ["Au", 0.381, 0.381, 0.5], ["Au", 0.881, 0.881, 0.0], ["Au", 0.619, 0.619, 0.5], ["Au", 0.998, 0.502, 0.25], ["Au", 0.502, 0.998, 0.75], ["Au", 0.002, 0.498, 0.75], ["Au", 0.498, 0.002, 0.25], ["Au", 0.8203, 0.1797, 0.3201], ["Au", 0.6797, 0.3203, 0.8201], ["Au", 0.3203, 0.6797, 0.1799], ["Au", 0.1797, 0.8203, 0.6799], ["Zn", 0.3633, 0.3633, 0.0], ["Zn", 0.1367, 0.1367, 0.5], ["Zn", 0.6367, 0.6367, 0.0], ["Zn", 0.8633, 0.8633, 0.5]]}, "notes_on_the_results": {"doubts": ["In r²SCAN its bands' parts of the mean Hall coefficient for equal paths nearly cancel, so unequal scattering could change even its sign."]}, "run_times": ["r²SCAN relaxation of the crystal, with a search for lower electronic states, in our DFT code (16 atoms): 289 s on 32 vCPUs (AMD EPYC).", "r²SCAN Fermi sheets at 295 K, with their orbits in a magnetic field, in our DFT code, in which at least one calculation stopped for want of memory: 578 s on 16 vCPUs (AMD EPYC).", "r²SCAN Fermi sheets at 295 K, with their orbits in a magnetic field, in our DFT code (16 atoms): 237 s on 16 vCPUs (AMD EPYC).", "r²SCAN Fermi sheets at 0 K, with their orbits in a magnetic field, in our DFT code, 2 runs (16 atoms): 112 to 363 s each on 16 vCPUs (AMD EPYC).", "PBEsol Fermi sheets at 295 K, with their orbits in a magnetic field, in our DFT code, in which at least one calculation stopped for want of memory: 583 s on 16 vCPUs (AMD EPYC).", "PBEsol Fermi sheets at 295 K, with their orbits in a magnetic field, in our DFT code (16 atoms): 118 s on 16 vCPUs (AMD EPYC).", "LAK Fermi sheets at 295 K, with their orbits in a magnetic field, in our DFT code, in which at least one calculation stopped for want of memory: 1,353 s on 16 vCPUs (Intel Xeon).", "LAK Fermi sheets at 295 K, with their orbits in a magnetic field, in our DFT code (16 atoms): 165 s on 16 vCPUs (AMD EPYC).", "HSE06 Fermi sheets at 295 K, with their orbits in a magnetic field, in our DFT code, in which at least one calculation stopped for want of memory: 779 s on 16 vCPUs (Intel Xeon).", "HSE06 Fermi sheets at 295 K, with their orbits in a magnetic field, in our DFT code (16 atoms): 168 s on 16 vCPUs (AMD EPYC).", "r²SCAN with spin–orbit coupling Fermi sheets at 295 K, with their orbits in a magnetic field, in our DFT code, in which at least one calculation stopped for want of memory: 3,387 s on 16 vCPUs (Intel Xeon).", "r²SCAN with spin–orbit coupling Fermi sheets at 295 K, with their orbits in a magnetic field, in our DFT code (16 atoms): 438 s on 16 vCPUs (AMD EPYC).", "r²SCAN Fermi sheets at 295 K, for the sum over their triangles, in our DFT code (16 atoms): 287 s on 16 vCPUs (Intel Xeon).", "PBEsol Fermi sheets at 295 K, for the sum over their triangles, in our DFT code (16 atoms): 218 s on 16 vCPUs (Intel Xeon).", "LAK Fermi sheets at 295 K, for the sum over their triangles, in our DFT code, 2 runs (16 atoms): 242 to 2,872 s each on 16 vCPUs (AMD EPYC).", "HSE06 Fermi sheets at 295 K, for the sum over their triangles, in our DFT code (16 atoms): 372 s on 16 vCPUs (Intel Xeon).", "r²SCAN with spin–orbit coupling Fermi sheets at 295 K, for the sum over their triangles, in our DFT code, in which at least one calculation stopped for want of memory: 409 s on 16 vCPUs (AMD EPYC).", "r²SCAN with spin–orbit coupling Fermi sheets at 295 K, for the sum over their triangles, in our DFT code (16 atoms): 435 s on 32 vCPUs (AMD EPYC)."]}